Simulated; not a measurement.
{"formula": "Hf3O3N2", "space_group": "Cm", "property": "electronic permittivity and Born charges", "method": {"name": "HSE06 perturbation theory, with the ions held, on the structure from r²SCAN", "program": "dft", "known_error": "In our tests of HSE06 on 19 crystals without moments, the electronic permittivity was typically 2% from the measured one, and at worst 35% too low."}, "notes": ["Those differ slightly, which adds to the error of any difference between the runs, and can by itself fail a check.", "The indices and the reflectance, at normal incidence, hold well below the gap and above the vibrations, and the polarisability is by Clausius and Mossotti's relation. A single permittivity is a mean over directions, and the single index and the reflectance follow from the mean electronic permittivity. The principal indices are listed lowest first, and the birefringence is their spread.", "Tensors have x along a and y in the plane of a and b, and a Born tensor is that of the atom at its site's listed position, with a row for each direction of the field. An element's sites are numbered in the structure's order.", "The structure's stability wasn't tested in HSE06.", "The values leave out spin–orbit coupling.", "The remaining notes are on the crystal's structure and ground state.", "The gap in r²SCAN is typically 20 to 30% too narrow, by our tests."], "caution": "Some of these results are doubtful; see the notes after them.", "structure": {"cell": {"a": 10.465, "b": 4.037, "c": 10.541, "beta": 90.37}, "sites": [["Hf", "2a", 0, 0, 0], ["Hf", "2a", 0.0023, 0, 0.378], ["Hf", "2a", 0.0527, 0, 0.6809], ["Hf", "2a", 0.6686, 0, 0.1891], ["Hf", "2a", 0.7135, 0, 0.5004], ["Hf", "2a", 0.7164, 0, 0.8716], ["O", "2a", 0.1076, 0, 0.1846], ["O", "2a", 0.1689, 0, 0.866], ["O", "2a", 0.8147, 0, 0.3211], ["O", "2a", 0.8191, 0, 0.0563], ["O", "2a", 0.9043, 0, 0.5531], ["O", "2a", 0.9083, 0, 0.8248], ["N", "2a", 0.1591, 0, 0.5114], ["N", "2a", 0.5565, 0, 0.3553], ["N", "2a", 0.5621, 0, 0.0102], ["N", "2a", 0.6225, 0, 0.6931]], "relaxed_in": "r²SCAN", "starting_structure": "a calculated one from the Alexandria database"}, "values": {"electronic_permittivity": 4.71, "refractive_index": 2.17, "principal_refractive_indices": [2.067, 2.177, 2.26], "birefringence": 0.193, "reflectance_below_the_gap": 0.136, "electronic_polarisability_Å3_per_formula_unit": 14.7, "electronic_permittivity_tensor": [[4.27, 0, 0.03], [0, 5.11, 0], [0.03, 0, 4.74]], "born_charges_e": [{"site": "Hf1", "mean": 4.89, "tensor": [[4.92, 0, 0.29], [0, 5.36, 0], [0.24, 0, 4.39]]}, {"site": "Hf2", "mean": 4.77, "tensor": [[4.86, 0, 0.07], [0, 5.37, 0], [0.45, 0, 4.06]]}, {"site": "Hf3", "mean": 4.72, "tensor": [[3.78, 0, -0.21], [0, 5.01, 0], [-0.45, 0, 5.36]]}, {"site": "Hf4", "mean": 5.12, "tensor": [[4.22, 0, -0.07], [0, 4.32, 0], [-0.14, 0, 6.83]]}, {"site": "Hf5", "mean": 4.79, "tensor": [[4.6, 0, -0.18], [0, 5.38, 0], [-0.05, 0, 4.38]]}, {"site": "Hf6", "mean": 4.97, "tensor": [[4.97, 0, 0.34], [0, 4.62, 0], [0.19, 0, 5.31]]}, {"site": "O1", "mean": -2.69, "tensor": [[-1.39, 0, -0.12], [0, -3.73, 0], [-0.09, 0, -2.94]]}, {"site": "O2", "mean": -2.72, "tensor": [[-1.82, 0, 0.03], [0, -3.99, 0], [0.07, 0, -2.36]]}, {"site": "O3", "mean": -2.68, "tensor": [[-4.02, 0, -0.51], [0, -1.02, 0], [-0.95, 0, -3.01]]}, {"site": "O4", "mean": -2.68, "tensor": [[-4.01, 0, 0.48], [0, -0.95, 0], [0.82, 0, -3.07]]}, {"site": "O5", "mean": -2.45, "tensor": [[-3.95, 0, -0.45], [0, -0.81, 0], [-0.63, 0, -2.59]]}, {"site": "O6", "mean": -2.63, "tensor": [[-3.76, 0, 0.31], [0, -1.06, 0], [0.62, 0, -3.07]]}, {"site": "N1", "mean": -3.39, "tensor": [[-2.25, 0, 0.06], [0, -4.9, 0], [-0.06, 0, -3.02]]}, {"site": "N2", "mean": -3.37, "tensor": [[-2.2, 0, 0.23], [0, -4.72, 0], [0.13, 0, -3.19]]}, {"site": "N3", "mean": -3.36, "tensor": [[-2.29, 0, -0.04], [0, -4.51, 0], [0.11, 0, -3.27]]}, {"site": "N4", "mean": -3.27, "tensor": [[-1.66, 0, -0.23], [0, -4.37, 0], [-0.27, 0, -3.79]]}]}, "ground_state": {"method": "r²SCAN", "program": "dft", "energy_above_hull_meV_per_atom": 20, "magnetic_order": "none"}, "notes_on_the_results": {"notes": ["The field's k-mesh was a little too coarse. So HSE06's response is corrected by two thirds of the change that r²SCAN shows from that mesh to a converged one, since HSE06's electronic permittivity changed by about that share in our tests. Uncorrected, the mean electronic permittivity is 4.63.", "The remaining notes are on the crystal's structure and ground state.", "The crystal lies 20 meV per atom above another structure of this formula, one from our own calculations in space group Cmc2_1."]}, "run_times": {"this_property": ["HSE06 single point (16 atoms, 12 k-points): 17 s on 16 vCPUs (AMD EPYC).", "HSE06 DFPT permittivity and Born charges with their ground state (16 atoms, 12 k-points): 7.4 min on 16 vCPUs (AMD EPYC).", "r²SCAN DFPT permittivity and Born charges with their ground state (16 atoms, 12 k-points): 2.8 min on 4 vCPUs (AMD EPYC).", "r²SCAN DFPT permittivity and Born charges with their ground state (16 atoms, 48 k-points, further k-points of its own for the field's response): 32 s on 16 vCPUs (AMD EPYC).", "Together these used 2.4 vCPU-hours."]}}